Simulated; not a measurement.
{"formula": "AlN", "space_group": "P6_3mc", "property": "a dopant's or impurity's charge states, levels and formation energy", "of": {"defect": "Zn on Al's site"}, "series": ["Guests on Al's site in AlN (P6_3mc)", "Zn on Al's site in different crystals"], "results": {"r²SCAN": {"method": {"name": "r²SCAN supercell at one k-point, searched from several starting structures in PBEsol, corrected for its size, and set against HSE06's band edges, with the energies of the states that are stable or nearly so from a larger supercell of 156 atoms", "program": "VASP 6.6.1 for the supercells and the alignment of the band edges, and our DFT code for the host's permittivities, gap in HSE06 and competing phases, with our own scripts for the search, the relaxations and the size correction", "known_error": "As it's run here, 23 levels of single acceptors were 0.20 eV from measured ones on average, or 48% of their mean depth, and mostly too deep. It gave no value for 1 more, which may be the harder ones. The tests of the method as it's run here weren't blind: the calculation, and our rules for which values count, were refined after results on those cases had been seen, though nothing was fitted to them. With earlier builds and no larger supercell, a blind test missed our pass mark on 15 acceptors, whose depths were 0.20 eV from measured ones on average (75% of the mean depth), and mostly too large. Localised holes have come out as much as 0.8 eV too deep, which for Zn in Ga₂O₃ was 108% of the measured depth. Formation energies were checked only for 8 interstitial 3d metals in Si, and were 0.43 eV (16%) from measured ones on average, and mostly too low.", "formation_energies": "They are VASP's, all lowered by 0.06 eV, which is our DFT code's difference from it on single points at a charge of −1, each with its own elements. That is because VASP's PAW files here are lighter."}, "values": {"host_band_gap_in_HSE06_eV": 5.6, "stable_charges": [0, -1], "further_charges_may_be_stable": true, "transition_levels": [{"charges": "0/-1", "rests_on": "the carrier's orbital in the distorted cell without it, which avoids self-interaction", "above_valence_band_eV": 1.29, "below_conduction_band_eV": 4.31, "kind": "hole localised at the defect"}], "formation_energy_with_fermi_level_at_valence_band_top_eV": {"0": 2.56, "-1": 3.85}, "formation_energy_with_fermi_level_in_mid_gap_eV": 1.05, "growth_for_these_energies": {"favours_the_defect": "most", "chemical_potentials_from_elements_at_0_K_eV": {"Zn": 0.0, "Al": -2.23}, "in_equilibrium_with": ["N₂ gas at 1000 K and 1 bar", "elemental Zn"]}, "unpaired_electrons": {"0": 1, "-1": 0}, "capture_of_a_carrier": {"charge_before": 0, "captures": "electron", "zero_phonon_line_eV": 4.3, "relaxation_energy_eV": 0.6, "mean_phonon_energy_meV": 79, "huang_rhys_factor": 7.6, "classical_barrier_to_nonradiative_capture_eV": 5.74, "emission_peak_if_radiative_eV": 3.71, "emission_width_at_300_K_eV": 0.54}}, "bader_charges": {"method": "Bader's partition of r²SCAN's density in our DFT code, on VASP's structures and spins, in units of e. They are usually much smaller than formal charges.", "by_the_cell's_charge": {"−1": {"guest": 1.09, "atom_that_it_replaces": 2.5, "nearest_neighbours": [{"element": "N", "count": 4, "mean_charge": -2.34, "in_the_perfect_crystal": -2.5}]}}}, "second_code": {"method": "Our DFT code repeated the stable states in r²SCAN as single points on VASP's structures and spins, with its own PAW files and its own energies of the elements. It then searched each for a lower electronic state, with the spin free and the atoms held. The structures, the band edges, any change in a larger supercell and any hydrogen-like estimate are taken from the first calculation, so those aren't checked. For a localised carrier only the closed shell at its structure was repeated, since its energy is taken from that.", "levels_above_valence_band": {"(0/−1)": {"VASP_eV": 1.29, "dft_eV": 1.28, "difference_as_percent_of_the_gap": -0.3}}, "formation_energy_from_the_elements_in_mid_gap": {"VASP_eV": 3.34, "dft_eV": 3.28, "difference_as_percent": -1.9}, "search_by_charge": {"−1": "It found no state more than 0.05 eV lower."}}}, "HSE06": {"method": {"name": "HSE06 supercell at one k-point, with the atoms relaxed from where r²SCAN left them after a search in PBEsol, and corrected for its size, with r²SCAN's changes of energy in a larger supercell of 156 atoms", "program": "Our DFT code, after the semilocal runs in VASP 6.6.1, with our own scripts for the search, the relaxations and the size correction", "known_error": "As it's run here, 22 levels of single acceptors were 0.12 eV from measured ones on average, or 29% of their mean depth. It gave no value for 2 more, which may be the harder ones. The tests of the method as it's run here weren't blind: the calculation, and our rules for which values count, were refined after results on those cases had been seen, though nothing was fitted to them. It usually binds a localised hole less deeply than the study in r²SCAN does."}, "values": {"host_band_gap_eV": 5.6, "stable_charges": [1, 0, -1], "further_charges_may_be_stable": true, "transition_levels": [{"charges": "+1/0", "above_valence_band_eV": 0.16, "below_conduction_band_eV": 5.44}, {"charges": "0/-1", "above_valence_band_eV": 0.9, "below_conduction_band_eV": 4.69}], "capture_of_a_carrier": {"charge_before": 0, "captures": "electron", "zero_phonon_line_eV": 4.69, "relaxation_energy_eV": 0.64, "mean_phonon_energy_meV": 74, "huang_rhys_factor": 8.6, "classical_barrier_to_nonradiative_capture_eV": 6.44, "emission_peak_if_radiative_eV": 4.06, "emission_width_at_300_K_eV": 0.54}}}, "DD-RSH-CAM": {"method": {"name": "DD-RSH-CAM supercell at one k-point, with the atoms relaxed from where r²SCAN left them after a search in PBEsol, and corrected for its size, with r²SCAN's changes of energy in a larger supercell of 156 atoms", "program": "Our DFT code, after the semilocal runs in VASP 6.6.1, with our own scripts for the search, the relaxations and the size correction", "known_error": "As it's run here, 20 levels of single acceptors were 0.53 eV from measured ones on average, or 122% of their mean depth, and mostly too deep. We count that as a miss. It gave no value for 4 more, which may be the harder ones. The tests of the method as it's run here weren't blind: the calculation, and our rules for which values count, were refined after results on those cases had been seen, though nothing was fitted to them. Localised holes have come out over 1 eV too deep, which for Li in MgO is over 150% of the measured depth."}, "values": {"host_band_gap_eV": 6.4, "stable_charges": [1, 0, -1], "further_charges_may_be_stable": true, "transition_levels": [{"charges": "+1/0", "above_valence_band_eV": 0.65, "below_conduction_band_eV": 5.75}, {"charges": "0/-1", "above_valence_band_eV": 1.51, "below_conduction_band_eV": 4.89}], "capture_of_a_carrier": {"charge_before": 0, "captures": "electron", "zero_phonon_line_eV": 4.89, "relaxation_energy_eV": 0.87, "mean_phonon_energy_meV": 70, "huang_rhys_factor": 12.5, "classical_barrier_to_nonradiative_capture_eV": 4.62, "emission_peak_if_radiative_eV": 4.02, "emission_width_at_300_K_eV": 0.62}}}}, "agreement": "The functionals r²SCAN, HSE06 and DD-RSH-CAM agree that this defect can turn negative (an acceptor level), but not on whether it can also turn positive (a donor level): in r²SCAN it is stable at a charge of 0 and −1; in HSE06 and DD-RSH-CAM at +1, 0 and −1. A level counts here however deep it is, and needn't dope the crystal. Further charges may be stable in each. Of the levels that can be compared, (0/−1) differs most: r²SCAN, HSE06 and DD-RSH-CAM put it 23%, 16% and 24% of the way up their gaps, and differ by 8% of the gap. These results aren't independent: the hybrids start from r²SCAN's structures and spins, or from each other's, and try no other charge, and r²SCAN takes HSE06's band edges.", "formation_energy_from_the_elements_in_mid_gap": {"about": "The guest comes from its element at 0 K, and any atom that it replaces returns to its own, so no compound limits their chemical potentials. The Fermi level is in the middle of HSE06's gap, and each method has its own lowest charge there. The elements have r²SCAN's structures and magnetic orders in each method, but for weak moments and moves worth under 0.05 eV, and any change that r²SCAN found in a larger supercell is added in each. Unless it's noted otherwise, the r²SCAN and rev-vdW-DF2 values are VASP's, shifted by our DFT code's difference from it on single points in r²SCAN. The HSE06 value comes from the same code and supercells as its levels, with no dispersion forces. The rev-vdW-DF2 value comes from single points in VASP on r²SCAN's structures and spins, at each charge within 0.5 eV of the lowest in r²SCAN. HSE06's and rev-vdW-DF2's formation energies haven't been checked against measurements.", "r²SCAN": {"program": "VASP, shifted towards our DFT code", "charge": -1, "energy_eV": 3.28}, "HSE06": {"program": "our DFT code", "charge": -1, "energy_eV": 3.2, "by_charge_with_fermi_level_at_valence_band_top_eV": {"+1": 4.93, "0": 5.09, "−1": 6.0}}, "rev-vdW-DF2": {"program": "VASP, shifted towards our DFT code", "charge": -1, "energy_eV": 3.21}, "agreement": {"on_the_sign": "they agree", "spread_eV": 0.08, "spread_as_percent_of_the_mean_size": 2}}, "explaining_quantities": {"about": "These are for the first supercell, and the charges that came out stable, except those whose energy is only an estimate. Each functional relaxes from the last one's structure, and stops once it's predicted to gain under 8 meV more (16 in r²SCAN, after its first step), so distances may be a few hundredths of an Å off its own minimum, or still the last one's. One k-point can split bonds that should be equal, by as much as 6% for a soft centre in a narrow gap, and so a splitting of that size doesn't show a real distortion. A guest's move off its site may be false too. Orbitals are Kohn–Sham ones at the supercell's one k-point, which misses the band edges, and count from that functional's own valence-band top with no correction for the cell's charge, so they aren't transition levels. The nearest atoms needn't all be bonded.", "host_band_edges_on_r²SCAN's_structure_with_the_mean_potentials_aligned": {"r²SCAN": {"valence_band_top_eV": 0.0, "conduction_band_bottom_eV": 4.91}, "HSE06": {"valence_band_top_eV": -0.65, "conduction_band_bottom_eV": 4.95}}, "host_static_permittivity_in_r²SCAN_principal_values": [7.8, 7.8, 9.2], "r²SCAN": {"moments_and_shares": "within VASP's atomic spheres", "nearest_atoms_of_the_replaced_atom_Å": {"N": [1.89, 1.89, 1.89, 1.9]}, "by_charge": {"0": {"nearest_atoms_Å": {"N": [1.97, 1.97, 1.98, 2.09]}, "guest_off_its_site_Å": 0.06, "largest_move_of_a_host_atom_Å": 0.13, "percent_of_the_trapped_carrier_on_the_guest": 19}, "-1": {"no_atom_moved_in_this_functional": true, "nearest_atoms_Å": {"N": [2.01, 2.01, 2.01, 2.01]}, "guest_off_its_site_Å": 0.03, "largest_move_of_a_host_atom_Å": 0.14, "the_cell's_moment_μB": 0, "highest_filled_orbital": {"eV": 0.39, "percent_on_the_guest": 18}, "lowest_empty_orbital": {"eV": 5.83, "percent_on_the_guest": 2}}}}, "HSE06": {"moments_and_shares": "Hirshfeld's and Voronoi's, in our DFT code", "nearest_atoms_of_the_replaced_atom_Å": {"N": [1.89, 1.89, 1.89, 1.9]}, "by_charge": {"+1": {"nearest_atoms_Å": {"N": [1.91, 2.02, 2.02, 2.1]}, "guest_off_its_site_Å": 0.12, "largest_move_of_a_host_atom_Å": 0.13, "the_cell's_moment_μB": 2, "moment_on_the_guest_μB": 0.16, "highest_filled_orbital": {"eV": -0.2, "percent_on_the_guest": 3}, "lowest_empty_orbital": {"eV": 0.82, "percent_on_the_guest": 10}}, "0": {"nearest_atoms_Å": {"N": [1.97, 1.97, 1.97, 2.18]}, "guest_off_its_site_Å": 0.1, "largest_move_of_a_host_atom_Å": 0.18, "the_cell's_moment_μB": 1, "moment_on_the_guest_μB": 0.07, "highest_filled_orbital": {"eV": 0.01, "percent_on_the_guest": 8}, "lowest_empty_orbital": {"eV": 1.27, "percent_on_the_guest": 9}}, "-1": {"nearest_atoms_Å": {"N": [2.02, 2.02, 2.02, 2.03]}, "guest_off_its_site_Å": 0.02, "largest_move_of_a_host_atom_Å": 0.15, "the_cell's_moment_μB": 0, "highest_filled_orbital": {"eV": 0.3, "percent_on_the_guest": 8}, "lowest_empty_orbital": {"eV": 6.55, "percent_on_the_guest": 2}}}}, "DD-RSH-CAM": {"moments_and_shares": "Hirshfeld's and Voronoi's, in our DFT code", "nearest_atoms_of_the_replaced_atom_Å": {"N": [1.89, 1.89, 1.89, 1.9]}, "by_charge": {"+1": {"nearest_atoms_Å": {"N": [1.91, 2.04, 2.05, 2.15]}, "guest_off_its_site_Å": 0.14, "largest_move_of_a_host_atom_Å": 0.16, "the_cell's_moment_μB": 2, "moment_on_the_guest_μB": 0.11, "highest_filled_orbital": {"eV": -0.16, "percent_on_the_guest": 5}, "lowest_empty_orbital": {"eV": 1.97, "percent_on_the_guest": 9}}, "0": {"nearest_atoms_Å": {"N": [1.97, 1.97, 1.97, 2.3]}, "guest_off_its_site_Å": 0.18, "largest_move_of_a_host_atom_Å": 0.22, "the_cell's_moment_μB": 1, "moment_on_the_guest_μB": 0.05, "highest_filled_orbital": {"eV": -0.02, "percent_on_the_guest": 7}, "lowest_empty_orbital": {"eV": 2.68, "percent_on_the_guest": 8}}, "-1": {"nearest_atoms_Å": {"N": [2.03, 2.03, 2.03, 2.04]}, "guest_off_its_site_Å": 0.02, "largest_move_of_a_host_atom_Å": 0.15, "the_cell's_moment_μB": 0, "highest_filled_orbital": {"eV": 0.24, "percent_on_the_guest": 6}, "lowest_empty_orbital": {"eV": 7.43, "percent_on_the_guest": 2}}}}}, "structure": {"host": {"relaxed_in": "r²SCAN", "relaxed_by": "our DFT code", "cell": {"a": 3.107, "c": 4.979}, "sites": [["Al", "2b", "1/3", "2/3", 0], ["N", "2b", "1/3", "2/3", 0.3816]], "starting_structure": "a measured one from the Crystallography Open Database"}, "defect_in_r²SCAN": {"supercell_vectors_Å": [[7.768, 2.691, -4.979], [-1.554, 8.072, -4.979], [7.768, 2.691, 4.979]], "the_16_nearest_atoms_from_the_guest_by_charge_Å": {"0": [["N", -1.65, -0.95, -0.54], ["N", 0.0, 1.9, -0.54], ["N", 1.65, -0.95, -0.54], ["N", 0.0, 0.0, 2.09], ["N", 0.0, 0.0, -3.01], ["Al", -1.56, -0.9, -2.42], ["Al", -0.01, 1.8, -2.42], ["Al", 1.56, -0.9, -2.42], ["Al", 1.56, 2.7, 0.06], ["Al", -1.56, -2.7, 0.06], ["Al", 3.12, 0.0, 0.06], ["Al", 1.56, -2.71, 0.06], ["Al", -3.13, 0.0, 0.06], ["Al", -1.57, 2.71, 0.06], ["Al", 0.0, 1.84, 2.54], ["Al", -1.6, -0.92, 2.54]], "-1": [["N", 0.0, 1.9, -0.65], ["N", 1.64, -0.95, -0.65], ["N", -1.65, -0.95, -0.65], ["N", 0.0, 0.0, 2.01], ["Al", 0.0, 1.79, 2.47], ["Al", 1.55, -0.9, 2.47], ["Al", -1.56, -0.9, 2.47], ["Al", 1.55, -0.9, -2.51], ["Al", 0.0, 1.79, -2.51], ["Al", -1.56, -0.89, -2.51], ["Al", 1.54, 2.69, -0.03], ["Al", 3.1, -0.01, -0.03], ["Al", -1.56, -2.68, -0.03], ["Al", 1.56, -2.69, -0.03], ["Al", -1.55, 2.69, -0.03], ["Al", -3.11, -0.01, -0.03]]}}}, "notes": {"on all the methods": ["Charges from +1 to −3 were calculated, in a supercell of 64 atoms whose images lie 9.6 Å apart. There, at one mean-value k-point, away from Γ, VASP relaxed 23 defect structures with PBEsol, and then, with r²SCAN, the best at each charge that the defect held. A relaxation stops, often at its first step in the second functional, once it is predicted to gain under 4 meV more in the first or 8 meV in the second (16 after its first step), and that gain is counted. One that runs out of steps may have up to 50 meV left. The size correction (after Kumagai and Oba) uses a static permittivity of 7.8 to 9.2 by axis. Of the structures in PBEsol, 4 began from random distortions, at a charge of −1. Where PBEsol left other forms near the best there, the lowest few were relaxed in r²SCAN too. That stage found no clearly lower state that is counted.", "Only the nearest neighbours are listed, so longer bonds may be left out.", "Every value leaves out spin–orbit coupling, which in r²SCAN hardly changes the host's gap.", "The host was relaxed with its symmetry kept. On a coarser k-mesh that both codes took, VASP's gap with the supercell's PAW files differs from our DFT code's in HSE06 by −0.013 eV (−0.2%), and in DD-RSH-CAM by −0.056 eV (−0.9%). The conduction-band bottom is set by our DFT code's gap, so depths below it from VASP's cells would change by as much against VASP's own.", "DD-RSH-CAM's share of exact exchange comes from the electronic permittivity in r²SCAN, and wasn't made self-consistent. Fitted to the screening in the random-phase approximation on r²SCAN's bands, its inverse range is 1.43 Å⁻¹.", "The search can still miss a lower structure. In 91 settled defects of a random sample, twelve further random starting structures at each charge that they held lowered the least energy at some Fermi level by over 0.1 eV in 11, in r²SCAN's first supercell. The median of those falls was 0.4 eV (17% of the gap), and the largest 1.9 eV. Counting unstable charges too, 27 of 424 states fell by over 0.1 eV. This record's values include no such further random structures.", "To scale any error here, 0.1 eV is 1.8% of this crystal's gap in HSE06. The tests and other runs of ours that the methods' notes cite mostly used earlier builds of the programs."], "on r²SCAN": ["Aligned by the mean electrostatic potential, HSE06's valence-band top lies 0.65 eV below r²SCAN's, and its conduction-band bottom 0.04 eV above r²SCAN's, whose gap is 4.91 eV with the supercell's settings. Unless it is said below, a deep level stays put while those edges move, so its depth changes by that edge's shift.", "With r²SCAN, VASP also relaxed the states that are stable or nearly so in a larger supercell, of 156 atoms whose images lie 12.3 Å apart, and corrected them likewise. That changed their energies by 0.00 eV at 0 with the hole trapped and −0.02 eV at −1. The results include those changes, while the structures are the first cell's. Any other charge takes the change of the nearest one that was repeated without a trapped carrier. Counting from the valence-band top, the first cell alone gave (0/−1) at 1.31 eV.", "At the level (0/−1) the hole is localised on and around one N (one with 3 Al and 1 Zn neighbours). Its energy is taken from the orbital that it empties, in the distorted cell with that orbital filled, since r²SCAN would spread it out, and moves with the valence-band top from r²SCAN to HSE06. It isn't known whether the defect can turn positive, since no starting structure put a second hole into the first one's distortion.", "At a charge of −1, it has 4 N at 2.01 Å, where Al had 4 N at 1.89 Å. At a charge of 0 the defect has the localised hole. 41% of its orbital is on one N, with 19% on one Zn and 7% on another N nearby. The first N's 3 bonds to Al, of 1.85 Å, lengthen by 0.05 Å, and its bond to Zn, of 2.01 Å, lengthens by 0.08 Å.", "At a charge of 0 the defect can capture an electron from the conduction-band bottom, which frees 4.30 eV. The atoms then move, by 1.0 amu^½ Å in mass-weighted distance, and give 0.60 eV to phonons, so the emission peaks at 3.71 eV. That relaxation includes its change of +0.07 eV from the first supercell to the larger one in r²SCAN. Of the first supercell's 0.53 eV, 0.23 eV is the correction for the cell's size, mostly for the ions' polarisation beyond it. The motion and its forces are only those within the cell. By the forces that set off that motion, the phonons' mean energy is 79 meV, and so the Huang–Rhys factor is 7.6. That makes the band 0.51 eV wide at half its height in the cold, and 0.54 eV at 300 K. The two states' parabolas cross 5.7 eV up, which is the classical barrier to capture without light. Any error in HSE06's gap passes into these energies. Stiff modes rule the phonons' mean energy, so the Huang–Rhys factor is a lower bound. In our tests of an earlier version of this method in GaN, emission peaks were 0.15 to 0.9 eV too low, or 4 to 26% of its gap.", "N₂ is taken as no richer than at 1000 K and 1 bar, and all else is at 0 K. With the Fermi level less than 1.75 eV below the conduction-band bottom its energy is below zero, so it would form until it had pushed the Fermi level back.", "HSE06 often makes so wide a gap too narrow, by a few tenths of an eV or, in the widest, by over 2 eV, so levels may lie further from one edge or both than is given, and one just inside the true gap may be missed. The edges' error also passes into the formation energies of charged states, and of those with a shallow or localised carrier.", "The chemical potentials rest on energies at 0 K in r²SCAN, by our DFT code, of the elements, the host and any competing phases, each relaxed within its symmetry and searched for lower magnetic states in small cells. Those phases were picked from lists of known and predicted crystals by earlier calculations and learned potentials' estimates, so one may have been missed. Unmeasured cells that seem to be only the host with a little of the guest weren't counted."], "on HSE06": ["Our DFT code then relaxed the perfect cell and four of the defect's structures in HSE06, on the same lattice. The perfect cell's atoms hardly moved. The valence-band top and the gap of 5.60 eV are HSE06's by our DFT code for the crystal's own cell, whose atoms were relaxed likewise, but on a k-mesh and with its symmetry kept. That hardly changed the gap.", "At each structure's end our DFT code searched for a lower electronic state, with the net spin free. The atoms were held in that search, so it can miss a state that is lower only once they have moved. For the states that count it found none more than 0.03 eV lower.", "With r²SCAN, VASP also relaxed the states that are stable or nearly so in a larger supercell, of 156 atoms whose images lie 12.3 Å apart, and corrected them likewise. That changed their energies by 0.00 eV at 0 and −0.02 eV at −1. HSE06 wasn't run in that cell, and its energies at those charges are given the same changes. Any other charge takes the change of the nearest one that was repeated without a trapped carrier. Where its own hole is spread and not trapped, that state takes the change of the one without it.", "As the Fermi level rises through the gap, the defect's charge goes from +1 to 0, then −1. (+1/0) lies 0.16 eV above the valence-band top and 5.44 eV below the conduction-band bottom. (0/−1) lies 0.90 eV above the valence-band top and 4.69 eV below the conduction-band bottom.", "Counting from the valence-band top, the study from r²SCAN's energies, in the same gap, has (0/−1) at 1.29 eV. That study's energy at a charge of 0 isn't plain r²SCAN's, whose self-interaction tends to spread a carrier. The trapped hole's energy is taken from its orbital, as calculated in the same structure without that carrier.", "At a charge of −1, it has 4 N at 2.02 Å, where Al had 4 N at 1.89 Å. At a charge of 0, with one unpaired electron and 51% of the atoms' spin on one N, it has 4 N at 1.97 to 2.18 Å, where Al had 4 N at 1.89 Å. At a charge of +1, with two unpaired electrons and 60% of the atoms' spin on three N, it has 4 N at 1.91 to 2.10 Å, where Al had 4 N at 1.89 Å.", "The defect's own relaxation in HSE06 gained 0.05 eV at +1, 0.03 eV at 0 and 0.01 eV at −1. With self-interaction taken out, the study in r²SCAN traps a hole 1.29 eV from the valence-band top, at a charge of 0. Methods can differ by half an eV or more on such a carrier, even on one structure.", "At a charge of 0 the defect can capture an electron from the conduction-band bottom, which frees 4.69 eV. The atoms then move, by 1.2 amu^½ Å in mass-weighted distance, and give 0.64 eV to phonons, so the emission peaks at 4.06 eV. Of that relaxation, 0.22 eV is the correction for the cell's size, mostly for the ions' polarisation beyond it. The motion and its forces are only those within the cell. By the forces that set off that motion, the phonons' mean energy is 74 meV, and so the Huang–Rhys factor is 8.6. That makes the band 0.51 eV wide at half its height in the cold, and 0.54 eV at 300 K. The two states' parabolas cross 6.4 eV up, which is the classical barrier to capture without light. Any error in HSE06's gap passes into these energies. Stiff modes rule the phonons' mean energy, so the Huang–Rhys factor is a lower bound. This hybrid's light, as it's calculated here, wasn't checked against measurement.", "No starting structure put a second hole into the first one's distortion, so a state with two may lie lower than any here, which would deepen its level or add one.", "HSE06 often makes so wide a gap too narrow, by a few tenths of an eV or, in the widest, by over 2 eV, so levels may lie further from one edge or both than is given, and one just inside the true gap may be missed.", "The search can miss holes that are trapped on separate anions, and the hybrid was given a further start for them only where its notes say so, on one choice of atoms. So a state with several holes may lie lower than any here, by some tenths of an eV or more, which would move or add levels on the valence band's side."], "on DD-RSH-CAM": ["Our DFT code then relaxed the perfect cell and four of the defect's structures in DD-RSH-CAM, on the same lattice. The perfect cell's atoms hardly moved. The valence-band top and the gap of 6.40 eV are DD-RSH-CAM's by our DFT code for the crystal's own cell, whose atoms were relaxed likewise, but on a k-mesh and with its symmetry kept. That hardly changed the gap. DD-RSH-CAM's share of exact exchange falls from 100% at short range to 24% at long range, which is the inverse of the crystal's electronic permittivity, and is half way between at 0.3 Å.", "At each structure's end our DFT code searched for a lower electronic state, with the net spin free. The atoms were held in that search, so it can miss a state that is lower only once they have moved. For the states that count it found none more than 0.03 eV lower.", "With r²SCAN, VASP also relaxed the states that are stable or nearly so in a larger supercell, of 156 atoms whose images lie 12.3 Å apart, and corrected them likewise. That changed their energies by 0.00 eV at 0 and −0.02 eV at −1. DD-RSH-CAM wasn't run in that cell, and its energies at those charges are given the same changes. Any other charge takes the change of the nearest one that was repeated without a trapped carrier. Where its own hole is spread and not trapped, that state takes the change of the one without it.", "As the Fermi level rises through the gap, the defect's charge goes from +1 to 0, then −1. (+1/0) lies 0.65 eV above the valence-band top and 5.75 eV below the conduction-band bottom. (0/−1) lies 1.51 eV above the valence-band top and 4.89 eV below the conduction-band bottom.", "Counting from the valence-band top, the study from r²SCAN's energies, in HSE06's gap of 5.6 eV, has (0/−1) at 1.29 eV. That puts (0/−1) 4.30 eV below HSE06's conduction-band bottom. That study's energy at a charge of 0 isn't plain r²SCAN's, whose self-interaction tends to spread a carrier. The trapped hole's energy is taken from its orbital, as calculated in the same structure without that carrier.", "At a charge of −1, it has 4 N at 2.03 Å, where Al had 4 N at 1.89 Å. At a charge of 0, with one unpaired electron and 61% of the atoms' spin on one N, it has 4 N at 1.97 to 2.30 Å, where Al had 4 N at 1.89 Å. At a charge of +1, with two unpaired electrons and 69% of the atoms' spin on three N, it has 4 N at 1.91 to 2.15 Å, where Al had 4 N at 1.89 Å.", "The defect's own relaxation in DD-RSH-CAM gained 0.16 eV at +1, 0.15 eV at 0 and 0.02 eV at −1. With self-interaction taken out, the study in r²SCAN traps a hole 1.29 eV from the valence-band top, at a charge of 0. Methods can differ by half an eV or more on such a carrier, even on one structure.", "At a charge of 0 the defect can capture an electron from the conduction-band bottom, which frees 4.89 eV. The atoms then move, by 1.8 amu^½ Å in mass-weighted distance, and give 0.87 eV to phonons, so the emission peaks at 4.02 eV. Of that relaxation, 0.24 eV is the correction for the cell's size, mostly for the ions' polarisation beyond it. The motion and its forces are only those within the cell. By the forces that set off that motion, the phonons' mean energy is 70 meV, and so the Huang–Rhys factor is 12. That makes the band 0.58 eV wide at half its height in the cold, and 0.62 eV at 300 K. The two states' parabolas cross 4.6 eV up, which is the classical barrier to capture without light. Any error in DD-RSH-CAM's gap passes into these energies. Stiff modes rule the phonons' mean energy, so the Huang–Rhys factor is a lower bound. This hybrid's light, as it's calculated here, wasn't checked against measurement.", "No starting structure put a second hole into the first one's distortion, so a state with two may lie lower than any here, which would deepen its level or add one.", "The search can miss holes that are trapped on separate anions, and the hybrid was given a further start for them only where its notes say so, on one choice of atoms. So a state with several holes may lie lower than any here, by some tenths of an eV or more, which would move or add levels on the valence band's side."]}, "run_times": ["HSE06 single point, with a search for lower states, in our DFT code, 2 runs (64 atoms): 37 to 76 s each on 8 vCPUs (AMD EPYC).", "HSE06 relaxation, with a search for lower states, in our DFT code, 5 runs (64 atoms): 37 to 858 s each on 8 vCPUs (AMD EPYC, Intel Xeon).", "HSE06 band edges of the host in our DFT code, 2 runs (4 atoms): 5 to 7 s each on 16 vCPUs (AMD EPYC, Intel Xeon).", "HSE06 relaxation of the host's own cell in our DFT code (4 atoms): 16 s on 8 vCPUs (Intel Xeon).", "DD-RSH-CAM single point, with a search for lower states, in our DFT code, 2 runs (64 atoms): 49 to 127 s each on 8 vCPUs (AMD EPYC).", "DD-RSH-CAM relaxation, with a search for lower states, in our DFT code, 5 runs (64 atoms): 60 to 608 s each on 8 vCPUs (AMD EPYC).", "DD-RSH-CAM band edges of the host in our DFT code (4 atoms): 6 s on 16 vCPUs (AMD EPYC).", "DD-RSH-CAM relaxation of the host's own cell in our DFT code (4 atoms): 20 s on 8 vCPUs (Intel Xeon).", "HSE06 single point of a reference in our DFT code, 2 runs (1 to 2 atoms): 12 to 49 s each on 8 vCPUs (AMD EPYC).", "r²SCAN single point, with a search for lower states, in our DFT code, 3 runs (64 atoms): 31 to 38 s each on 8 vCPUs (AMD EPYC).", "r²SCAN single point of a reference in our DFT code, 2 runs (1 to 2 atoms): 3 to 8 s each on 8 vCPUs (AMD EPYC)."]}